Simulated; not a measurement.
{"formula": "TlVTeO6", "space_group": "P312", "property": "elastic stiffness", "method": {"name": "r²SCAN, from the stresses under strains of about 1% with the atoms relaxed, at 0 K", "program": "dft", "known_error": "In our tests of r²SCAN on semiconductors and insulators without moments, the bulk modulus was typically 6% from the measured one (167 crystals), and the shear modulus 4%, mostly too high (57). The strained cells have tetrahedra with Blöchl's correction."}, "notes": ["The constants are the independent ones, in Voigt's notation, with x along a and y in the plane of a and b.", "The first three moduli are a polycrystal's, as Hill's means of Reuss's and Voigt's bounds, and they give the sound speeds and the Debye temperature. The hydrostatic bulk modulus is a single crystal's, in the limit of zero pressure. The minimum conductivity is Cahill's estimate of what vibrations alone would carry in the same solid fully disordered, at high temperature, and isn't the crystal's.", "An elastically stable crystal can still have unstable vibrations.", "The values leave out spin–orbit coupling."], "caution": "Some of these results are doubtful; see the notes after them.", "values": {"bulk_modulus_GPa": 58.9, "shear_modulus_GPa": 23.7, "young_modulus_GPa": 62.6, "poisson_ratio": 0.32, "elastically_stable": true, "elastic_constants_GPa": {"C11": 171, "C12": 104, "C13": 24.2, "C33": 44.1, "C44": 14.8, "C15": -7.7}, "density_g_per_cm3": 5.71, "hydrostatic_bulk_modulus_GPa": 41.1, "bulk_modulus_bounds_GPa": [41.1, 76.7], "shear_modulus_bounds_GPa": [19.0, 28.3], "universal_anisotropy_index": 3.3, "bulk_over_shear_modulus": 2.49, "young_moduli_along_x_y_z_GPa": [96.1, 96.1, 39.8], "linear_compressibilities_along_x_y_z_per_TPa": [1.82, 1.82, 20.7], "longitudinal_sound_speed_km_per_s": 3.98, "transverse_sound_speed_km_per_s": 2.04, "mean_sound_speed_km_per_s": 2.28, "debye_temperature_K": 272, "minimum_lattice_thermal_conductivity_W_per_m_K": 0.72}, "structure": {"cell": {"a": 5.122, "c": 6.125}, "sites": [["Tl", "1a", 0, 0, 0], ["V", "1d", "1/3", "2/3", 0.5], ["Te", "1f", "2/3", "1/3", 0.5], ["O", "6l", 0.0072, 0.3977, 0.6759]], "relaxed_in": "r²SCAN", "starting_structure": "a calculated one from the Alexandria database"}, "ground_state": {"method": "r²SCAN", "program": "dft", "energy_above_hull_meV_per_atom": 72, "magnetic_order": "none"}, "notes_on_the_results": {"notes": ["The crystal is so anisotropic that its polycrystal's moduli are only a rough guide.", "The remaining notes are on the crystal's structure and ground state.", "The crystal lies 72 meV per atom above another structure of this formula, one built by analogy with a form of CsVTeO₆, in space group Ima2.", "In r²SCAN, a gap as narrow as this crystal's is often half the real one, or less."]}, "run_times": {"this_property": ["r²SCAN relaxation in a fixed cell for the elastic constants, 4 runs (9 atoms, 1,859 k-points): from 46 s (6 steps) to 79 s (7 steps) on 16 vCPUs (Intel Xeon), summing to 3.9 min."]}}